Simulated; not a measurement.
{"formula": "TmPt2", "space_group": "Fd-3m", "property": "relaxed structure and ground state", "method": {"name": "rev-vdW-DF2", "program": "VASP 6.6.1", "in_general": "The crystal is relaxed with density functional theory in VASP, a plane-wave PAW code, using rev-vdW-DF2, a nonlocal van der Waals functional, with spin. DFT starts from a learned potential's guess (PET-MAD or PET-OMat) where that lies near the starting structure, and from the starting structure too where the guess goes far. A few collinear magnetic orders are tried wherever a moment survives, and the relaxation keeps the starting symmetry unless such an order lowers it. All this is at 0 K, for perfectly ordered crystals, without zero-point energy, spin–orbit coupling or a Hubbard U. VASP gives the energies, forces and stresses, and our own optimiser moves the atoms and the cell, with the stress corrected for the finite cutoff.", "caveats": ["Holding 4f in the core can leave false steps in formation energy against La and Lu, which keep it in the valence. We haven't measured them in rev-vdW-DF2. A frozen 4f shell overstates the lanthanides' contraction. In our r²SCAN tests against measured cells, insulators' volumes were typically 2% too large with Pr or Nd and 1 to 2% too small with Dy to Tm, against 0.5% too large with Y, La or Lu.", "Our PAW files hold the 4f electrons of Tm in the core, as those of a trivalent ion, so its 4f moments and levels are left out unless a method treats that shell by name."]}, "notes": ["Tm is calculated as trivalent, with its 4f electrons held in the core, so their moment and levels are left out.", "Holding 4f in the core can leave false steps in formation energy against La and Lu, which keep it in the valence. We haven't measured them in rev-vdW-DF2. A frozen 4f shell overstates the lanthanides' contraction. In our r²SCAN tests against measured cells, insulators' volumes were typically 2% too large with Pr or Nd and 1 to 2% too small with Dy to Tm, against 0.5% too large with Y, La or Lu."], "values": {"volume_Å3_per_atom": 18.27, "density_g_per_cm3": 16.94, "formation_energy_eV_per_atom": -1.12, "band_gap_eV": 0.0, "magnetic_order_without_4f_moments": "none"}, "structure": {"origin_choice": 2, "cell": {"a": 7.597}, "sites": [["Tm", "8a", 0.125, 0.125, 0.125], ["Pt", "16d", 0.5, 0.5, 0.5]], "relaxed_in": "rev-vdW-DF2", "starting_structure": "a measured one from the Crystallography Open Database", "before_relaxation": {"space_group": "Fd-3m", "origin_choice": 2, "cell": {"a": 7.556}, "sites": [["Tm", "8a", 0.125, 0.125, 0.125], ["Pt", "16d", 0.5, 0.5, 0.5]]}}, "measured": ["Measured at an unlisted temperature: a = 7.556 Å (Moriarty et al., Acta Crystallographica 21, 840, 1966; COD 2310232). The relaxed volume is 1.6% larger."], "notes_on_the_results": {"notes": ["Relaxed TmPt₂: space group Fd-3m, 6 atoms in the primitive cell, 18.27 Å³ per atom, 16.94 g/cm³", "Neighbours: Tm has 12 Pt at 3.15 Å and 4 Tm at 3.29 Å. Pt has 6 Pt at 2.69 Å and 6 Tm at 3.15 Å [icosahedron].", "Formation energy: −1.120 eV per atom, from hcp Tm (space group P6_3/mmc) and fcc Pt (space group Fm-3m).", "Magnetism: no moments. No lower state came from starting with parallel spins. Tm's 4f moment is left out, since its 4f electrons are held in the core.", "Band gap (rev-vdW-DF2): none, so it is a metal. The density of states at the Fermi level, averaged over about 0.1 eV, is 0.62 per eV per atom."]}, "run_times": {"this_calculation": ["VASP, rev-vdW-DF2 single point, 4 runs (6 atoms): from 24 s (6×6×6 k-mesh, light settings) to 46 s (6×6×6 k-mesh, spin-polarised, light settings) on 16 vCPUs (AMD EPYC), summing to 2.3 min.", "The learned potential PET-OMat, finite-difference Hessian to precondition DFT's relaxation (6 atoms): 11 s on 4 vCPUs (AMD EPYC).", "VASP, rev-vdW-DF2 relaxation (6 atoms, 6×6×6 k-mesh, 3 steps): 72 s on 16 vCPUs (AMD EPYC).", "VASP, rev-vdW-DF2 single point with band energies (6 atoms, 432 k-points, bands at 45 k-points): 53 s on 16 vCPUs (AMD EPYC).", "Together these used 71 vCPU-minutes."]}}